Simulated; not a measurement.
{"formula": "KNaMnS3", "space_group": "Cmcm", "property": "magnetic ground state among collinear orders", "method": {"name": "r²SCAN+rVV10", "program": "dft", "known_error": "On metals of V to Ni other than oxides and halides in our tests, it told rightly whether a magnet has a net moment or is an antiferromagnet in 82 of 96, made strong magnets' net moments 14% too large on average, and gave moments to 13 of 22 that have no magnetic order. Its competing phases and elements may have used any of our builds. Put on one zero, their energies agreed within 0.13 meV per atom in nine of ten, but about one magnetic run in fifty ended in another state."}, "notes": ["The moments are spins alone, and a site's is that within a sphere whose radius is about 0.4 of its atom's shortest bond.", "A label such as S2 counts that element's sites, in the structure's order.", "The polarisation is averaged over about 0.1 eV.", "r²SCAN+rVV10 can give a metal moments that are too large, or that the real one lacks, and can choose the wrong order."], "caution": "Some of these results are doubtful; see the notes after them.", "values": {"magnetic_order": "ferromagnetic", "kind_of_order_is_decided_in_this_method": false, "net_moment_μB_per_formula_unit": 3.0, "magnetisation_T": 0.24, "site_moments_μB": {"Mn": 2.87, "S2": -0.1}, "spin_polarisation_at_fermi_level_percent": 100, "whole_band_gap_of_the_insulating_spin_eV": 1.48, "list_of_orders": [{"order": "parallel spins", "energy_meV_per_magnetic_atom": 0}, {"order": "spins opposed in none of the Mn–Mn pairs at 3.44 Å, all at 6.94 Å and half at 7.09 Å", "energy_meV_per_magnetic_atom": 0.8}, {"order": "spins opposed in none of the Mn–Mn pairs at 3.44 Å, none at 6.94 Å and all at 7.09 Å", "energy_meV_per_magnetic_atom": 6.7}, {"order": "spins opposed in 1/4 of the Mn–Mn pairs at 3.44 Å, all at 6.94 Å and half at 7.09 Å", "energy_meV_per_magnetic_atom": 40}, {"order": "spins opposed in all of the Mn–Mn pairs at 3.44 Å, none at 6.94 Å and none at 7.09 Å", "energy_meV_per_magnetic_atom": 42}]}, "structure": {"cell": {"a": 6.94, "b": 12.939, "c": 6.449}, "sites": [["K", "4c", 0, 0.2343, 0.25], ["Na", "4c", 0, 0.5825, 0.25], ["Mn", "4c", 0, 0.9537, 0.25], ["S", "4c", 0, 0.7848, 0.25], ["S", "8e", 0.2196, 0, 0]], "relaxed_in": "r²SCAN+rVV10", "starting_structure": "a calculated one from the Alexandria database"}, "ground_state": {"method": "r²SCAN+rVV10", "program": "dft", "energy_above_hull_meV_per_atom": 112}, "notes_on_the_results": {"notes": ["By their coarse meshes of k-points, the list's energies can be several meV off.", "The magnetic order is undecided, since the lowest states are too close to rank with confidence. One of them has opposed spins and no net moment, and the values are for another.", "This is the lowest state found from 11 collinear starts. The list's distances and energies, per Mn, are from rougher runs with fewer k-points, on the structure relaxed from parallel spins. With the full k-points, and relaxed only where that promised a gain, the best other state lies 0.8 meV per Mn higher. The gap depends on the order: in r²SCAN+rVV10 and on the same k-points, another state, with opposed spins and no net moment, has a gap of 0.24 eV. The list leaves out further states, from +42 up.", "It is a half-metal, with its gap in the minority spin.", "The ground state's bands, in r²SCAN+rVV10, touch or overlap only slightly, and that functional can close a real gap."]}}